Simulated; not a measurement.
{"formula": "Ta2O5", "space_group": "P2/m", "property": "Bader charges", "method": {"name": "r²SCAN, with Bader's analysis of the density", "program": "our DFT code", "known_error": "In our tests on over 100 crystals, our DFT code's and VASP's mean charges of an element differed by 0.01 e in the median, and by about 0.3 e at most, in perchlorates, where our DFT code's match a calculation with all the electrons."}, "notes": ["Sites are numbered by element in the order of the structure's list, and are given only where an element's atoms differ by 0.05 e or more.", "A Bader charge is not an oxidation state: in a salt it's usually smaller, and in an alloy it also counts how the atoms share the space.", "Our own script averages the atoms' charges, and gives any maximum of the density on a bond between two like atoms of a non-metal or metalloid to those atoms.", "The values leave out spin–orbit coupling.", "The remaining notes are on the crystal's structure and ground state.", "The gap in r²SCAN is typically 20 to 30% too narrow, by our tests."], "caution": "The crystal's structure or ground state is in some doubt; see the notes after the results.", "values": {"mean_charges_e": {"Ta": 3.07, "O": -1.23}, "charges_of_unlike_sites_e": {"O1": -1.22, "O2": -1.2, "O3": -1.2, "O4": -1.2, "O5": -1.28, "O6": -1.28, "O7": -1.28, "O8": -1.28, "O9": -1.27, "O10": -1.27, "O11": -1.28, "O12": -1.27, "O13": -1.27, "O14": -1.27, "O15": -1.27, "O16": -1.22, "O17": -1.22, "O18": -1.19, "O19": -1.19, "O20": -1.19, "O21": -1.19, "O22": -1.2, "O23": -1.2, "O24": -1.2, "O25": -1.2, "O26": -1.2, "O27": -1.2, "O28": -1.19}, "mean_basin_volumes_Å3": {"Ta": 9.2, "O": 13.9}}, "structure": {"cell": {"a": 6.288, "b": 3.781, "c": 40.743, "beta": 91.92}, "sites": [["Ta", "2m", 0.2107, 0, 0.9311], ["Ta", "2m", 0.2222, 0, 0.6572], ["Ta", "2m", 0.2358, 0, 0.3836], ["Ta", "2m", 0.2406, 0, 0.8415], ["Ta", "2m", 0.2479, 0, 0.1102], ["Ta", "2m", 0.254, 0, 0.5678], ["Ta", "2m", 0.2677, 0, 0.2942], ["Ta", "2m", 0.2795, 0, 0.0208], ["Ta", "2m", 0.2872, 0, 0.7464], ["Ta", "2m", 0.3009, 0, 0.4727], ["Ta", "2m", 0.3146, 0, 0.1991], ["O", "1a", 0, 0, 0], ["O", "2m", 0.0034, 0, 0.2716], ["O", "2m", 0.0103, 0, 0.4547], ["O", "2m", 0.0244, 0, 0.1809], ["O", "2m", 0.0851, 0, 0.885], ["O", "2m", 0.0968, 0, 0.6112], ["O", "2m", 0.1104, 0, 0.3376], ["O", "2m", 0.1233, 0, 0.0642], ["O", "2m", 0.3578, 0, 0.796], ["O", "2m", 0.3716, 0, 0.5224], ["O", "2m", 0.3842, 0, 0.9747], ["O", "2m", 0.3853, 0, 0.2488], ["O", "2m", 0.39, 0, 0.7012], ["O", "2m", 0.4036, 0, 0.4276], ["O", "2m", 0.4175, 0, 0.154], ["O", "2m", 0.4808, 0, 0.9103], ["O", "2m", 0.4932, 0, 0.6368], ["O", "2n", 0.1845, 0.5, 0.9382], ["O", "2n", 0.1966, 0.5, 0.6641], ["O", "2n", 0.2103, 0.5, 0.3905], ["O", "2n", 0.2223, 0.5, 0.1171], ["O", "2n", 0.2565, 0.5, 0.7523], ["O", "2n", 0.2702, 0.5, 0.4787], ["O", "2n", 0.2762, 0.5, 0.849], ["O", "2n", 0.2834, 0.5, 0.2051], ["O", "2n", 0.2896, 0.5, 0.5753], ["O", "2n", 0.3033, 0.5, 0.3017], ["O", "2n", 0.3089, 0.5, 0.0279]], "relaxed_in": "r²SCAN", "starting_structure": "a calculated one from the Materials Project"}, "ground_state": {"method": "r²SCAN", "program": "our DFT code", "energy_above_hull_meV_per_atom": 26, "magnetic_order": "none"}, "notes_on_the_results": {"notes": ["The remaining notes are on the crystal's structure and ground state.", "The crystal's relaxation began in space group Pm with 77 atoms in the primitive cell, and ended within 0.03 Å of the higher symmetry of space group P2/m.", "The crystal lies 26 meV per atom above another structure of this formula, one built by analogy with a form of Nb₂O₅, in space group C2/c.", "Another structure of this formula, one from the Materials Project in space group C2/m, lies 12 meV per atom below the crystal."]}, "run_times": {"this_property": ["Our DFT code, r²SCAN single point with Bader charges (77 atoms, 50 k-points): 2.2 min on 16 vCPUs (AMD EPYC)."]}}